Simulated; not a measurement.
{"formula": "Tl2PaCl6", "space_group": "P2_1/c", "property": "refractive index and optical absorption", "method": {"name": "r²SCAN+rVV10 by independent particles, moved to HSE06's gap, without excitons, local fields, phonons or spin–orbit coupling", "program": "dft", "known_error": "We have no test on magnets, and in our tests on 54 other crystals with direct gaps over 1.2 eV, it missed the refractive index measured below the gap by 3% on average."}, "notes": ["Spin–orbit coupling, which is left out, splits a partly filled f shell, and may change the gap and this spectrum markedly.", "The onsets share the error of HSE06's gap. We have no test on such magnets, and in our tests on four magnetic dioxides of actinides HSE06 missed the measured gap by 0.3 eV on average.", "Coordinates of k are in the reciprocal axes of the conventional cell.", "The remaining notes are on the crystal's structure and ground state.", "Few compounds of Pa have been made, so a missing competing phase is likelier than usual.", "A partly filled 5f shell has several states in r²SCAN, and a calculation can end in one that is up to 0.1 eV per atom above the lowest, with another gap and another ranking of the magnetic orders.", "r²SCAN puts the filled 5f levels of protactinium too high and the empty ones too low, so the real gap may be much wider than r²SCAN's, as it was by 1.5 to 2 eV in our tests of three dioxides.", "With spin–orbit coupling a gap in r²SCAN+rVV10 is usually too narrow, so it needn't be nearer the real one than the gap without.", "r²SCAN+rVV10 can choose the wrong magnetic order, or give one to a crystal that really has none."], "caution": "Some of these results are doubtful; see the notes after them.", "structure": {"cell": {"a": 7.184, "b": 7.418, "c": 12.395, "beta": 124.42}, "sites": [["Tl", "4e", 0.2699, 0.0623, 0.7531], ["Pa", "2a", 0, 0, 0], ["Cl", "4e", 0.1788, 0.0081, 0.2536], ["Cl", "4e", 0.2355, 0.7058, 0.0351], ["Cl", "4e", 0.3356, 0.2014, 0.0368]], "relaxed_in": "r²SCAN+rVV10", "starting_structure": "a calculated one from the Alexandria database"}, "values": {"refractive_index_at_long_wavelengths": 1.84, "electronic_permittivity": 3.4, "refractive_index_at_589_nm": 1.88, "birefringence_at_long_wavelengths": 0.007, "birefringence_at_589_nm": 0.008, "abbe_number": 36, "onset_of_direct_absorption_at_1_per_μm_eV": 4.15, "onset_above_band_gap_eV": 0.84, "onset_of_direct_absorption_at_10_per_μm_eV": 6.68, "direct_absorption_at_589_nm_per_μm": 0, "efficiency_of_an_ideal_solar_cell_0.5_μm_thick_by_direct_absorption_percent": 0.3}, "ground_state": {"method": "r²SCAN+rVV10", "program": "dft", "energy_above_hull_meV_per_atom": 0, "magnetic_order": "antiferromagnetic", "kind_of_order_is_decided_in_this_method": false}, "notes_on_the_results": {"notes": ["Every transition is moved up by 1.96 eV, which makes the least direct gap 3.33 eV, as in HSE06. That is also its band gap, to within 0.02 eV.", "The transition across r²SCAN+rVV10's least direct gap, at the zone-boundary point k = (0.5, 0, 0), is forbidden or nearly so: its Kane energy 2|p|²/m is under 0.01 eV. No transition at that point up to 3.0 eV higher has a mean Kane energy of 1 eV.", "Direct absorption that is under 1 per μm, but can still matter in a thick piece, begins at the least direct gap of 3.33 eV.", "Some polarisation reaches 1 per μm at 3.36 eV, but from 3.40 to 3.92 eV none does, and only at 4.20 eV do they all. The first polarisation lies along a and the last at 21° from c, 32° apart. In between, the strongest absorption falls back to 0.00 per μm, at 3.54 eV.", "Up to 10 eV, the mean ε₂, smoothed by 0.1 eV, has peaks of 0.32 at 4.6 eV and 8.4 at 8.5 eV.", "The shift exceeds the gap that it corrects, so the strength of the absorption near the edge is uncertain. Where that absorption is strong, the index is uncertain too, even at long wavelengths. In a magnet one shift for all transitions is crude, and those within an ion's own shell, which colour many such crystals, are missing. With Tl and Pa, spin–orbit coupling could lower the edge by anything from almost nothing to about 1.2 eV, and no value from this spectrum is corrected for that. If p, d or f levels of Tl and Pa form a band edge, spin–orbit coupling mixes them, which can brighten a weak or forbidden transition, though not one that parity forbids, and can shrink the spread between polarisations. r²SCAN+rVV10 misplaces the f levels of Pa, so the transitions from or to them are unreliable.", "A weaker band lies below the main absorption, and the onset at 1 per μm may be either's.", "The remaining notes are on the crystal's structure and ground state.", "The crystal's relaxation moved far from the starting structure.", "The ground state's moments on protactinium are the spins alone, without the orbital moments that spin–orbit coupling brings. The real moments on protactinium, and their order, may be quite different, or they may vanish.", "The magnetic order is undecided, since the lowest states are too close to rank with confidence. The spins lie 7.2 Å or more apart and hardly couple, so they would be paramagnetic at all but the lowest temperatures.", "The gap depends on the order: in r²SCAN+rVV10 and on the same k-points, another state, with a net moment of 1.0 μB per formula unit, has a gap that is 0.07 eV narrower."]}, "run_times": {"this_property": ["HSE06 single point with band energies (18 atoms, 18 k-points, bands at 8 k-points, spin-polarised): 12 min on 16 vCPUs (AMD EPYC).", "HSE06 single point with band energies (18 atoms, 18 k-points, bands at 8 k-points, spin-polarised): 7.9 min on 32 vCPUs (AMD EPYC).", "PBEsol+U single point, 2 runs (18 atoms, 4 k-points, spin-polarised): 16 to 25 s each on 4 vCPUs (Intel Xeon).", "PBEsol+U search for the lowest filling of the orbitals (18 atoms, 4 k-points, spin-polarised, light settings): 19 s on 4 vCPUs (Intel Xeon).", "r²SCAN+rVV10 single point with independent-particle optics, 2 runs (18 atoms, 72 k-points, spin-polarised): 68 s (1 k-point for the optics, 53 empty bands) and 23 min (120 empty bands, k·p interpolation between the k-points) on 16 vCPUs (AMD EPYC).", "Together these used 14 vCPU-hours."]}}